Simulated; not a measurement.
{"formula": "Lu2O3", "space_group": "Ia-3", "property": "self-trapping of a carrier as a small polaron", "of": {"carrier": "electron"}, "method": {"name": "r²SCAN supercell at one k-point, searched from several distortions in PBEsol, with the carrier's self-interaction avoided by taking its energy from an orbital of the distorted, neutral cell and its forces from a run with a twentieth of it, and corrected for the cell's size", "program": "VASP 6.6.1, with our DFT code for the permittivities, and pydefect 0.10.1 for the correction", "known_error": "In 34 cases in oxides and halides, of which only three were free holes, it agreed with measurement on whether a carrier traps itself."}, "notes": ["The remaining notes are on the crystal's structure and ground state.", "The gap in r²SCAN is typically 20 to 30% too narrow, by our tests."], "caution": "Some of these results are doubtful; see the notes after them.", "structure": {"cell": {"a": 10.359}, "sites": [["Lu", "8a", 0, 0, 0], ["Lu", "24d", 0.2831, 0, 0.25], ["O", "48e", 0.0975, 0.1417, 0.6299]], "relaxed_in": "r²SCAN", "starting_structure": "a calculated one from the Materials Project"}, "values": {"trapping_energy_eV": null}, "ground_state": {"method": "r²SCAN", "program": "our DFT code", "energy_above_hull_meV_per_atom": 0, "magnetic_order": "none"}, "notes_on_the_results": {"notes": ["The supercell has 80 atoms, and its images lie 10.4 Å apart. In that cell, at one mean-value k-point, away from Γ, VASP relaxed three starting distortions with PBEsol, and then with r²SCAN the lowest that stayed localised and the likeliest that didn't. In r²SCAN, at that k-point, the undistorted cell's lowest empty orbital is 60% on Lu and 40% on O, counting only what lies within spheres about the atoms, which would miss much of it if it is s-like. The electron's level is the energy of the lowest empty orbital of the distorted, neutral cell.", "The numbers below aren't settled, and the electron may not be trapped at all, since it is spread over many atoms, and bound only by the correction for the cell's size.", "The electron may trap itself, but gains only 0.06 eV over a free one at the conduction-band bottom, which is within this method's error. Its level lies 1.48 eV below that edge, and the distortion costs 1.42 eV of that. But little of this electron lies on any one atom. Beside defects, such electrons came out up to 1 eV deeper than in HSE06, so it may really be free.", "15% of its orbital is on one Lu, with 43% in all on three more Lu nearby. The first Lu's 6 bonds to O, of 2.19 to 2.29 Å, change by between −0.02 and +0.12 Å.", "These energies already include pydefect's correction for the cell's small size, mostly for the ions' polarisation beyond it. It lowers the electron's energy by 0.33 eV and deepens its level by 0.67 eV, but those parts depend on the supercell, and only the totals belong to the crystal. The correction uses a high-frequency permittivity of 3.9, and a static permittivity of 12.6.", "Hopping barrier: not settled, since hops are searched for in PBEsol, which doesn't hold the electron in this state.", "The remaining notes are on the crystal's structure and ground state.", "Only estimates put some other structures of this formula higher, so one may still be lower. They rest partly on a stored DFT result in our DFT code's r²SCAN+rVV10, shifted by a fit to the scale of our DFT code's r²SCAN, and partly on a structure that a learned potential relaxed, and DFT didn't."]}, "run_times": {"this_property": ["Our DFT code, r²SCAN single point (40 atoms, 3×3×3 k-mesh): 17 s on 4 vCPUs (AMD EPYC).", "Our DFT code, r²SCAN DFPT Γ-point phonons, permittivity and Born charges with their ground state (40 atoms, 3×3×3 k-mesh, further k-points of its own for the field's response): 3.4 min on 16 vCPUs (AMD EPYC).", "pydefect, finite-size charge corrections, 4 runs: 4 to 7 s each on 4 vCPUs, summing to 21 s."]}}